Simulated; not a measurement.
{"formula": "Sr2YHfO6", "space_group": "P2_1/c", "property": "magnetic moments under pressure", "method": {"name": "r²SCAN, from cells of slightly less and more volume with the shape and atoms relaxed, at 0 K", "program": "dft", "known_error": "In our tests of r²SCAN on three strongly magnetic metals, the net moment's fall with pressure was within 12% of the measured one in two of them, but three times too small in YFe₂, and in 29 crystals whose d ln m/d ln V was 1 or more, another meta-GGA found no magnetic order in half, and typically differed by a factor of two in the rest."}, "notes": ["The values leave out spin–orbit coupling.", "The remaining notes are on the crystal's structure and ground state.", "r²SCAN can give a metal moments that are too large, or that the real one lacks, and can choose the wrong order."], "caution": "The crystal's structure or ground state is in some doubt; see the notes after the results.", "structure": {"cell": {"a": 5.863, "b": 5.995, "c": 10.202, "beta": 125.06}, "sites": [["Sr", "4e", 0.2617, 0.0432, 0.7484], ["Y", "2a", 0, 0, 0], ["Hf", "2d", 0.5, 0, 0.5], ["O", "4e", 0.1678, 0.0326, 0.2603], ["O", "4e", 0.2645, 0.7009, 0.0467], ["O", "4e", 0.3539, 0.2207, 0.052]], "relaxed_in": "r²SCAN", "starting_structure": "a calculated one from the Alexandria database"}, "values": {"log_moment_slope_with_log_volume": 0.29, "hydrostatic_bulk_modulus_GPa": 129}, "ground_state": {"method": "r²SCAN", "program": "dft", "energy_above_hull_meV_per_atom": 107, "magnetic_order": "ferromagnetic"}, "notes_on_the_results": {"notes": ["With 2% less and more volume (steps of 0.02 in ln V), and the shape and atoms relaxed, in the same magnetic order, the pressure changes by +2.70 and −2.48 GPa, which is a bulk modulus of 129 GPa. Each 1% of volume changes a by 0.32%, b by 0.32% and c by 0.34%, and the angles too.", "The integral of the spin density's size, which is 0.12 μB per atom, changes by −0.57% when squeezed and by +0.59% when stretched, so d ln m/d ln V is 0.29. The net moment doesn't change.", "The remaining notes are on the crystal's structure and ground state.", "The crystal's carriers and moments are those of holes in its anions' p bands. A functional without exact exchange spreads such holes too far, and so can a hybrid on the same symmetric structure. A real crystal would probably trap them, on single anions or in bonds between two, and not be a magnetic metal."]}, "run_times": {"this_property": ["r²SCAN relaxation in a fixed cell, 7 runs (20 atoms, 294 k-points, spin-polarised): from 50 s to 2.7 min (both of those: 4 steps) on 16 vCPUs, summing to 12 min."]}}